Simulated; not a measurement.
{"formula": "Ca2Si", "space_group": "Pnma", "property": "point defect", "of": {"defect": "B on Si's site"}, "method": {"name": "HSE06 supercell at one k-point, with the atoms held where r²SCAN left them after a search in PBEsol, and corrected for its size", "program": "VASP 6.6.1, with our DFT code for the band gap and the permittivities, our DFT code for the step to the valence-band top, and pydefect 0.10.1 for the correction", "known_error": "Only two deep acceptors' levels were checked, which were 0.06 and 0.13 eV deeper than measured. Any check of this hybrid's levels against measurement, here or in the notes, used r²SCAN's step from the supercell's highest filled level to the valence-band top. None was repeated with the hybrid's own step, which is used here. That step is calculated in our DFT code, and is taken to be the same in VASP."}, "notes": ["Only the nearest neighbours are listed, so longer bonds may be left out."], "caution": "Some of these results are doubtful; see the notes after them.", "values": {"host_band_gap_eV": 0.71, "stable_charges": [0, -1], "transition_levels": [{"charges": "0/-1", "above_valence_band_eV": 0.37, "below_conduction_band_eV": 0.34}]}, "structure": {"cell": {"a": 7.619, "b": 4.815, "c": 9.007}, "sites": [["Ca", "4c", 0.0194, 0.25, 0.1776], ["Ca", "4c", 0.1537, 0.25, 0.5751], ["Si", "4c", 0.2534, 0.25, 0.8958]], "relaxed_in": "r²SCAN", "starting_structure": "a calculated one from the Materials Project"}, "ground_state": {"method": "r²SCAN", "program": "our DFT code", "energy_above_hull_meV_per_atom": 0, "magnetic_order": "none"}, "notes_on_the_results": {"notes": ["Charges from +1 to −1 were calculated, in a supercell of 48 atoms whose images lie 11.8 Å apart. There, at one mean-value k-point, away from Γ, VASP relaxed seven defect structures with PBEsol, and then, with r²SCAN, the best at each charge that the defect held. A relaxation stops, often at its first step in the second functional, once it is predicted to gain under 4 meV more in the first or 8 meV in the second, and that gain is counted. One that runs out of steps may have up to 50 meV left. The size correction (after Kumagai and Oba) uses a static permittivity of 23 to 27 by axis, from our DFT code's perturbation theory with r²SCAN. That functional gives this crystal a direct gap of only 0.54 eV, so the permittivity is a rough one, from a coarse k-mesh that avoids the points of high symmetry.", "VASP then ran HSE06 on three of the defect's structures and on the perfect cell, with the atoms held. Those are the states that were stable in r²SCAN or might become so, and the hybrid hasn't tested any other charge. The valence-band top is the perfect cell's highest level, moved by HSE06's own step from its k-point to the true top, and the gap of 0.7 eV is HSE06's by our DFT code. The step from the perfect cell's highest filled level to the valence-band top is 0.17 eV, by two HSE06 runs in our DFT code on r²SCAN's structures: the perfect supercell at its one k-point, and the crystal's own cell on a k-mesh. Having only one k-point shifts that level, usually downwards through the exact exchange, and counting the step from it cancels that error.", "As the Fermi level rises through the gap, the defect's charge goes from 0 to −1. (0/−1) lies 0.37 eV above the valence-band top and 0.34 eV below the conduction-band bottom. No positive state was found to be stable in the gap (though the crossing (+1/0) lies only 0.14 eV inside the valence band).", "Counting from the valence-band top, the study from r²SCAN's energies, in the same gap, has (0/−1) at 0.41 eV.", "At a charge of −1, it has 7 Ca at 2.76 to 3.20 Å, where Si had 9 Ca at 2.98 to 3.56 Å (of which 2 Ca are now 3.76 to 3.79 Å away). At a charge of 0, with one unpaired electron and 54% of the atoms' spin on one B, it has 7 Ca at 2.79 to 3.23 Å, where Si had 9 Ca at 2.98 to 3.56 Å (of which 2 Ca are now 3.80 Å away).", "The remaining notes are on the crystal's structure and ground state.", "At its size, the gap in r²SCAN is typically 20 to 40% too narrow, by our tests, and can be under half the real one."]}, "run_times": {"this_property": ["Our DFT code, r²SCAN single point (12 atoms, 45 k-points): 7 s on 4 vCPUs (AMD EPYC).", "Our DFT code, HSE06 single point with band energies (12 atoms, 54 k-points, bands at 2 k-points): 88 s on 16 vCPUs (AMD EPYC).", "Our DFT code, r²SCAN single point with band energies (12 atoms, 72 k-points, bands at 4 k-points): 14 s on 4 vCPUs (AMD EPYC).", "Our DFT code, r²SCAN DFPT permittivity and Born charges with their ground state (12 atoms, 45 k-points): 2.3 min on 16 vCPUs (AMD EPYC).", "Our DFT code, r²SCAN DFPT Γ-point phonons with their ground state (12 atoms, 45 k-points): 6.8 min on 16 vCPUs (AMD EPYC).", "pydefect, finite-size charge corrections, 9 runs: 2 to 3 s each on 4 vCPUs (AMD EPYC), summing to 22 s.", "Our DFT code, HSE06 single point of the perfect supercell for the step to the valence-band top (48 atoms, 1 k-point): 22 s on 16 vCPUs (Intel Xeon).", "Our DFT code, HSE06 single point with band edges for the step to the valence-band top (12 atoms, 60 k-points): 24 s on 16 vCPUs (Intel Xeon).", "Its runs, timed or not, include those on the perfect crystal, and the semilocal search for the defect's structures."]}}